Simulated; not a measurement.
{"film": "amorphous In–Ga–Zn oxide (In:Ga:Zn = 1:3:6)", "defect": "an oxygen vacancy", "method": "Plane-wave PAW DFT in VASP 6.6.1, with the potentials In_d, Ga_d_GW, Zn, O and H, at 450 eV, in a periodic amorphous cell of about 72 metal atoms, made self-consistent at the one k-point (¼, ¼, ¼). Each run begins with a rough one in PBEsol, which in a charged cell gives a BRMIX warning, as it starts from neutral atoms. Every run is a single point at a structure that r²SCAN relaxed in our DFT code, in a cell that a learned potential had quenched. A defect's structure is a minimum from a search about one site. It needn't be the lowest there, nor its charge the stable one. The cell has one defect for about 100 O, and a uniform background cancels any charge. Its O are matched to the perfect film's by the least movement, which also names any vacant site, and a distance from the defect is from the nearest of that site and its H. r²SCAN and LAK are meta-GGAs, and HSE06 is a screened hybrid. A quadrupole coupling, as NMR sees it, is C_Q = eQV_zz/h, where V_zz is the largest principal value in size of the electric field gradient at the nucleus, with the atoms at rest and no spin. η is that tensor's asymmetry, from 0 to 1, and near 1 the sign of C_Q means little. Q is 2.85783 for ²H, −25.58 for ¹⁷O, 772 for ¹¹⁵In, 107 for ⁷¹Ga and 122 for ⁶⁷Zn, in mb (Pyykkö, Mol. Phys. 116, 1328, 2018), the last good to 8%. The cores are frozen, so their polarisation is left out. The atoms described are any H, any hydroxyl's O, the nearest metal to any H on metal and, where electrons are trapped, the nearby metal or pair of metals whose spheres gain most s electrons in r²SCAN. Beside an H, those must also match the metals that hold the electrons in our DFT code. If that leaves no O or no metal, the most changed one is added, which is that within 4 Å whose 1s level the defect moves most, up or down. In, Ga and Zn count as bonded to O within 2.65, 2.35 and 2.5 Å, and to H within 2.45, 2.2 and 2.25, and H to O within 1.3.", "film's_making": "The film is modelled by 8 cubic, periodic and stoichiometric cells of 154 atoms, with no surface and no hydrogen of their own. A learned potential cooled each from a melt, at 10 K/ps from 1,900 to 700 K, at no pressure. r²SCAN relaxed the cells to zero pressure, though a cube keeps a shear stress of about 1 GPa, and aged them: it put a vacancy (neutral, and +2) or a proton at each O, or a hydride beside each metal atom, relaxed, undid that and relaxed again, and kept any form that was over 0.04 eV lower with no O–O or metal–metal bond. A wider search can still find lower ones. A sputtered or ALD film isn't made so, and its structure may differ.", "known_errors": "Against PySCF's r²SCAN with all electrons in 11 small molecules, the gradients at In, Ga and Zn were on average 10 to 12% too small with the usual potentials, and 2 to 4% with semicore ones, which free the next s and p shells. With either they were about 4% too small at O, and 3% too large at H. In four cells of amorphous InGaZnO₄, semicore potentials raised In's by 10%, Ga's by 9% and Zn's by 4%. No value here is corrected for that. In five defects' cells with the usual potentials, a cutoff of 600 eV or four k-points moved an element's in r²SCAN by under 1% on average. No larger cell was tried, and no second code has repeated a film.", "lab_check": "Against seven measured couplings of Zn, Ga and O in crystalline oxides and hydroxides, r²SCAN's median miss was 20%, which misses our bar of 15%, LAK's 20% and HSE06's 18%. r²SCAN's were 20 to 26% too small at three Ga, 43% at the one Zn, and up to 17% too large at three O. With semicore potentials, which we tried afterwards, its median miss was 18%. We found none at In or H, or in a film.", "series": "Quadrupole couplings: oxygen vacancies in amorphous In–Ga–Zn oxide (In:Ga:Zn = 1:3:6)", "cell": {"name": "cell 2, site 124", "atoms_with_no_defect": "In7 Ga21 Zn42 O84", "side_Å": 12.38, "film's_density_g/cm³": 5.44}, "charge": "+2", "metals_about_the_vacant_site_in_the_perfect_film": "GaZn3", "atoms_within_4_Å_of_the_defect_or_described_below,_by_their_numbers_in_this_cell,_xyz_in_Å": "the vacant site: 0.00 0.00 0.00; Zn 41: -0.64 -1.51 1.16; O 138: -1.44 -1.14 -1.67; Zn 52: -2.35 0.54 -0.66; O 92: 0.69 -2.41 -0.17; O 117: -2.40 -0.72 0.84; O 132: 0.90 2.35 1.09; Zn 51: 2.38 1.22 0.64; Ga 23: 0.13 -2.10 -1.89; O 122: 2.34 1.33 -1.24; O 121: 0.42 -1.01 2.83; Ga 25: 1.32 0.82 -2.65; O 112: 1.02 -0.97 -2.99; O 82: 3.01 -0.42 1.35; O 106: -2.55 2.28 0.06; Zn 49: -2.89 -2.08 -0.67; O 149: 0.02 1.97 -3.16; Ga 16: 2.28 -0.71 2.96; Zn 33: -0.94 0.19 3.75; O 115: -1.45 1.86 3.10", "about_this_form": ["A wider search in r²SCAN has since found a lower form at this site and charge.", "The film doesn't go back once this defect is undone, so its changes include a lasting rearrangement."], "nuclei": [{"nucleus": "¹⁷O of atom 122", "is": "the most changed O within 4 Å", "neighbours_(and_how_many_O_each_metal_has)": "Ga at 1.81 Å (4 O), Zn at 1.88 Å (4 O), Zn at 1.91 Å (4 O)", "from_the_defect_Å": 2.96, "in_the_perfect_film": "Ga at 1.88 Å (4 O), Zn at 2.01 Å (4 O), Zn at 2.02 Å (4 O), Ga at 2.10 Å (5 O)", "moved_from_there_Å": 0.58, "in_the_perfect_film_in_r²SCAN": {"C_Q_MHz": 2.87, "η": 0.69}, "C_Q_MHz": {"r²SCAN": 4.3, "LAK": 3.97, "HSE06": 4.47}, "η": {"r²SCAN": 0.93, "LAK": 0.99, "HSE06": 0.92}}, {"nucleus": "⁶⁷Zn of atom 51", "is": "the most changed metal within 4 Å", "neighbours": "O at 1.88, 1.89, 1.92 and 2.11 Å; nearest metal Ga at 2.95 Å", "from_the_defect_Å": 2.75, "in_the_perfect_film": "O at 1.91, 1.95, 1.96 and 2.02 Å; nearest metal Ga at 2.80 Å", "moved_from_there_Å": 1.0, "in_the_perfect_film_in_r²SCAN": {"C_Q_MHz": -19.6, "η": 0.43}, "C_Q_MHz": {"r²SCAN": 24.5, "LAK": 24.8, "HSE06": 25.2}, "η": {"r²SCAN": 0.59, "LAK": 0.59, "HSE06": 0.62}}], "other_atoms_within_4_Å": {"columns": "the atom (and its neighbours), its distance from the defect in Å, C_Q in MHz in the perfect film in r²SCAN, the same here in r²SCAN, LAK and HSE06, and η here in r²SCAN", "rows": ["Zn 41 (4 O, was 5 O) 2.01 -25.7 -14.0 -14.3 -14.7 0.15", "O 138 (InGaZn2) 2.48 2.24 -1.65 -1.52 1.74 0.92", "Zn 52 (4 O, was 5 O) 2.50 15.1 36.3 37.0 36.6 0.16", "O 92 (Ga2Zn) 2.51 4.74 5.95 5.55 6.15 0.20", "O 117 (Zn4, was GaZn3) 2.65 3.34 -2.66 -2.59 -2.69 0.45", "O 132 (GaZn2, was GaZn3) 2.74 -1.72 4.15 3.85 4.31 0.28", "Ga 23 (4 O) 2.83 25.6 22.0 22.1 22.8 0.81", "O 121 (GaZn3) 3.03 2.91 2.59 2.41 2.75 0.81", "Ga 25 (4 O) 3.08 22.7 25.2 25.3 26.3 0.27", "O 112 (Ga2Zn) 3.31 5.11 -5.74 -5.46 -5.96 0.94", "O 82 (GaZn2, was GaZn3) 3.33 -2.57 4.54 4.21 4.72 0.27", "O 106 (Ga2Zn2, was Ga2Zn) 3.43 4.78 3.66 3.46 3.80 0.07", "Zn 49 (5 O, was 4 O) 3.63 25.3 23.0 23.4 23.2 0.46", "O 149 (InGaZn, was GaZn2) 3.73 5.57 4.05 3.69 4.23 0.77", "Ga 16 (4 O) 3.80 -12.0 -15.1 -15.0 -15.9 0.33", "Zn 33 (4 O) 3.87 18.0 -24.3 -24.5 -25.2 0.85", "O 115 (GaZn3) 3.90 2.44 -3.74 -3.54 -3.90 0.82"]}, "run_times": ["r²SCAN ground state, with core levels and field gradients, in VASP, 2 runs (153 to 154 atoms): 357 to 706 s each on 16 vCPUs (AMD EPYC, Intel Xeon).", "LAK ground state, with core levels and field gradients, in VASP (153 atoms): 717 s on 16 vCPUs (AMD EPYC).", "HSE06 ground state, with core levels and field gradients, in VASP (153 atoms): 3,242 s on 16 vCPUs (AMD EPYC)."]}